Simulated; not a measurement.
{"formula": "SrRh4Si4", "space_group": "P4_2/nmc", "property": "plasma frequency and Fermi velocity", "method": {"name": "r²SCAN", "program": "The DFT code and BoltzTraP2 26.3.1", "known_error": "In our tests on 28 metals, its plasma frequencies missed the measured ones by 13% in the median and were mostly too high, most of all in the magnets Fe and FeSn, at 1.7 and 2.6 times the measured."}, "notes": ["BoltzTraP2 interpolated the bands from 468 irreducible k-points. The sums over the Fermi surface are at 300 K, without spin–orbit coupling. The plasma frequency is Drude's, unscreened. All electrons are taken to have one mean free path λ, which isn't calculated. Correlations that make electrons heavier are left out."], "values": {"plasma_frequency_eV": 3.56, "rms_fermi_velocity_1e5_m_per_s": 4.39, "resistivity_times_mean_free_path_1e-16_ohm_m2": 19.1, "lowest_plasma_frequency_eV": 3.32, "highest_plasma_frequency_eV": 3.99, "resistivity_times_mean_free_path_along_best_axis_1e-16_ohm_m2": 15.2, "resistivity_times_mean_free_path_along_worst_axis_1e-16_ohm_m2": 22.0}, "structure": {"origin_choice": 2, "cell": {"a": 5.947, "c": 8.081}, "sites": [["Sr", "2a", 0.75, 0.25, 0.75], ["Rh", "8g", 0.25, 0.0109, 0.6227], ["Si", "8g", 0.25, 0.0502, 0.9206]], "relaxed_in": "r²SCAN", "starting_structure": "a calculated one from the Alexandria database"}, "ground_state": {"method": "r²SCAN", "program": "dft", "energy_above_hull_meV_per_atom": 96, "magnetic_order": "none"}, "notes_on_the_results": {"notes": ["The plasma frequency is 3.32 eV in the ab plane and 3.99 along c, with a root mean square of 3.56. On their own k-mesh, these sums have 0.40 states per eV and atom at the Fermi level.", "The resistivity times λ is 22.0 × 10⁻¹⁶ Ω m² in the ab plane and 15.2 along c, with a harmonic mean of 19.1."]}, "run_times": {"this_property": ["r²SCAN single point with band energies, 7 runs (18 atoms, 150 k-points): from 8 s (bands at 39 k-points) to 37 s (bands at 84 k-points) on 16 vCPUs, summing to 2.0 min.", "BoltzTraP2, band interpolation and Boltzmann transport, 4 runs (18 atoms, 8 bands): from 3 s (39 irreducible k-points) to 5 s (468 irreducible k-points) on 4 vCPUs (AMD EPYC), summing to 15 s.", "Together these used 34 vCPU-minutes."]}}